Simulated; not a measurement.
{"defect": "a dangling bond on Ge, backed by two Si and one Ge", "passivant": "H", "place": "0.9 Å into the Si₀.₅Ge₀.₅ from interface 1, relaxed Si₀.₅Ge₀.₅(001) under SiO₂", "stack": "SiO₂ on relaxed Si₀.₅Ge₀.₅(001)", "series": ["one dangling bond's passivants (at H106, a dangling bond on Ge, backed by two Si and one Ge) in a stack of SiO₂ on relaxed Si₀.₅Ge₀.₅(001), by the passivant", "H on the dangling bonds in a stack of SiO₂ on relaxed Si₀.₅Ge₀.₅(001)", "H, at the dangling bond that H106 leaves in a stack of SiO₂ on relaxed Si₀.₇₅Ge₀.₂₅(001), and in stacks of the same bonding, by the channel's share of Ge"], "model": "The clean cell has 212 atoms and is 11.1 × 11.1 Å in the plane. It repeats 18 Å of Si₀.₅Ge₀.₅ and 12 Å of amorphous SiO₂, with no vacuum. In the plane the Si₀.₅Ge₀.₅ has r²SCAN's lattice constant (a = 5.550 Å). The alloy is ordered, but its atoms that bond to the film's anions are all Si, and those that bear H are Ge. Its band edges are those of a 16-atom cell, which in r²SCAN lay within 0.06 eV (about 10% of the gap) of the mean of six random 64-atom ones. The film is one small, fully bonded network of about 2.2 g/cm³, which stands in for the glass. The channel's atoms with one, two and three bonds to O number 5, 2 and 1 at interface 1, and 4, 3 and 2 at interface 2. The cell is one of 48 networks that were annealed by switching bonds under a model of springs, with four H atoms on chosen sorts of site. The learned potential PET-MAD relaxed the lowest, and r²SCAN chose among eight for a low energy, a clean gap, a small field in the channel and a usual density. The cell was aged until 47 anneals and pushes with PET-MAD proposed nothing that r²SCAN put 0.01 eV lower. r²SCAN then relaxed its atoms and its period. A real interface has many local structures, and this is only one.", "method": "Plane-wave PAW DFT in our DFT code, with waves that fade out about a cutoff of 510 eV and end at 561, the one k-point (¼, ¼, ¼) and 0.01 eV of Gaussian smearing. The meta-GGA r²SCAN and the screened hybrid HSE06 each relaxed all the atoms, at a fixed lattice. The learned potential PET-MAD, which knows no charge, relaxed 10 starts of the bare defect and 12 with the passivant, and proposed their forms. Rough neutral single points, and then the relaxed states' orbitals, suggested which charges could be stable with the Fermi level between about -1.6 and 2.5 eV on HSE06's scale below. No charge past ±4 was tried, nor past ±2 in a cell that differs from the clean one only by an O atom or an added H. r²SCAN relaxed the likeliest forms, and any that were built by rule, with the charge +3, +2, +1, 0 or −1 when bare and 0 with the passivant. In each charge that the passivated one held, it also relaxed any new form among the lowest two that another learned potential found from those forms and 32 or more distortions. HSE06 relaxed the lowest of them, and further starts. Each charge's lowest state was then solved again with a free spin and a search for lower electronic states. A charge counts only if it stays at the defect, and its periodic images are removed by this study's own solution of Komsa and Pasquarello's model for layered dielectrics. The single points are only of the charges that HSE06 holds. So small a cell can't show a shallow level. A layer's band edges are calculated apart, in the same functional on a k-mesh, and lined up by the potential at its inner atoms. They are the bulk material's, and lack a thin layer's confinement, though a monolayer's are those of the lone sheet. A crystal's have r²SCAN's shift from spin–orbit coupling, which nothing else has, and a glass's lie in the tails of its bands. No energy has vibrations or temperature.", "known_errors": "Against 10 measured activation energies of H₂'s reaction with dangling bonds and of the H's loss, with zero-point terms, HSE06 was 0.35 eV off on average (16% of their size). That missed our marks, but beat predicting no change between like cases. The others' mean misses were: HISS 0.36 eV (17%), r²SCAN 0.39 eV (18%). At the Si and Ge of a channel, its barriers counted from H₂ in the gas were on average 0.33 eV too low (21%), and its energies to free an H atom 0.48 eV too high (18%). Some of the measured barriers count from H₂ dissolved in the oxide, which could move that first error by 0.1 eV (6%) either way. Those are all in Si, SiGe, SiC or SiO₂, and no other material's, passivant's or step's energy was checked. r²SCAN's anharmonic X–H stretches were on average 2.6% from 12 measured ones, some of them on free surfaces. That failed our check, as it did no better between like cases than predicting no change. Against 10 measured levels of dangling bonds at Si and SiC under SiO₂, HSE06 was 0.58 eV off on average (28% of the gap). That failed our check, as it did no better between like cases than predicting no change. On Si its +1/0 levels were on average 0.31 eV too low (28%), and its 0/−1 levels 0.13 eV too high (12%). On SiC those of a C adatom over a second-layer C, which may not be the measured centre, were 2.01 eV too high (62%). Against 46 measured levels of main-group defects in bulk crystals, placed in the middle of such stacks' channels, HSE06 gave a value for 43, and was 0.13 eV off on average (7% of the gap). That missed our marks, but beat predicting no change between like cases. Against 24 measured levels of transition metals placed likewise, HSE06 was 0.18 eV off on average (13% of the gap). That passed our check. Against 9 measured levels in insulators, which are less surely assigned, HSE06 gave a value for 7, and was 0.54 eV off on average (8% of the insulator's calculated gap), mostly too low. That missed our marks, but beat predicting no change between like cases. Against 36 measured valence offsets at insulators, HSE06 was 0.73 eV off on average (36% of their size), mostly too low. That missed our marks, but beat predicting no change between like cases. HSE06's isotropic hyperfine couplings were a median of 22% from 9 measured ones. That missed our marks, but beat predicting no change between like cases. This stack's HSE06 barrier for electrons from Si₀.₅Ge₀.₅ into amorphous SiO₂, as a mean over its interfaces, is 0.82 eV (27%) under one laboratory's measurement. A 4×4 k-mesh moved r²SCAN's formation energies of seven defects by up to 0.03 eV (about 1%) in a stack on Si that is 12 Å wide, and a Si vacancy's by 0.18 eV (about 5%) in one of 11 Å. The search for forms had one round unless the method says two, and it can miss a lower one, above all in a glass. After one round, a harder search put some charge over 0.1 eV lower in r²SCAN in 18 of 70 random defects, by 0.55 eV on average (19% of those formation energies) and up to 1.3. After two, a third round did so in 8 of 50 others, by 0.47 eV on average (23% of those formation energies) and up to 1.0. A state with fewer than two unpaired electrons had our DFT code's light search for lower electronic states, and its standard one lowered none of 180 such states. In 139 defects, VASP's r²SCAN levels on the same structures differed by 0.02 eV on average (0.8% of the first layer's HSE06 gap). In 73 cases drawn at random, a wider search from another seed found a passivated form over 0.1 eV lower in r²SCAN for 21, by up to 3.44 eV (74% of its binding energy). In 69 cases, VASP's r²SCAN binding energy on the same structures differed by 0.03 eV on average (0.5%).", "notes": ["The passivated site is the clean stack's own, which was built round this H.", "In each charge the search preferred forms in which the passivant stays as a cap on that atom. One with other bonds can be lower.", "The lone interstitial: In HSE06's charge +1 it brings the new bonds Si53–H213 and Si62–H213. In HSE06's charge −1 it brings the new bond Si53–H213.", "Bare: At a level outside the gap of Si₀.₅Ge₀.₅, one of the two charges would in time give its carrier to those bands. It stays at the defect here, since this thin cell's gap is wider or its own atoms hold it.", "With the passivant: No other charge was run, as no form had an orbital at the defect that could take one in that range. This cell can't show a shallow level."], "conventions": "Edges, levels and orbitals count from each functional's own valence edge of Si₀.₅Ge₀.₅, where that layer comes nearest to the bare defect, though a lone interstitial inside that layer counts from the edge at its own place. A built-in field makes that edge vary with depth, which moves any energy that changes the charge. A binding energy is what it takes to remove the passivant, and a reaction energy is negative where passivation gives energy off. An energy at an edge or at mid-gap has the Fermi level there in Si₀.₅Ge₀.₅, and each defect in its lowest held charge. Atoms keep their numbers in the clean stack, added ones follow those, and z runs across the layers. Each near atom is at its periodic image nearest the defect, so a bond may cross the cell's edge. An IAO charge is an atom's charge in our DFT code's intrinsic atomic orbitals.", "band_edges_eV": {"HSE06": {"Si₀.₅Ge₀.₅": {"valence": 0.0, "conduction": 0.93}, "amorphous SiO₂": {"valence": -4.28, "conduction": 3.19}}, "HISS": {"Si₀.₅Ge₀.₅": {"valence": 0.0, "conduction": 1.18}, "amorphous SiO₂": {"valence": -4.83, "conduction": 3.71}}, "TASK": {"Si₀.₅Ge₀.₅": {"valence": 0.0, "conduction": 0.9}, "amorphous SiO₂": {"valence": -4.03, "conduction": 4.47}}, "r²SCAN": {"Si₀.₅Ge₀.₅": {"valence": 0.0, "conduction": 0.6}, "amorphous SiO₂": {"valence": -3.65, "conduction": 2.71}}, "G₀W₀ from HSE06, in the bulk crystal, on HSE06's scale, with no like correction to the defect's levels": {"known_error": "G₀W₀'s edges aren't shown to be better than the hybrids'. It has no vertex terms or vibrations, its gap of Si is 1.41 eV, or 26% over the 1.12 measured at room temperature, and a start from r²SCAN made seven crystals' gaps 6 to 15% narrower.", "Si₀.₅Ge₀.₅": {"valence": -0.55, "conduction": 0.62}}}, "binding_energy_eV": {"against a free H atom": {"with both in charge 0": {"HSE06": 3.26, "HISS": 3.34, "r²SCAN": 3.3}, "at the valence edge": {"HSE06": 3.26, "HISS": 3.34, "r²SCAN": 3.3}, "at mid-gap": {"HSE06": 3.1, "HISS": 3.34, "r²SCAN": 3.09}, "at the conduction edge": {"HSE06": 2.64, "HISS": 2.75, "r²SCAN": 2.79}}, "against interstitial H, as found at one place 8.6 Å into the Si₀.₅Ge₀.₅": {"at the valence edge, where HSE06 gives that the charge +1": {"HSE06": 2.11, "r²SCAN": 2.23}, "at mid-gap, where HSE06 gives that the charge −1": {"HSE06": 2.23, "r²SCAN": 2.08}, "at the conduction edge, where HSE06 gives that the charge −1": {"HSE06": 1.3, "r²SCAN": 1.48}}}, "reaction_energy_at_mid-gap_eV": {"exchanging atoms with H₂ molecules": {"HSE06": -0.84, "HISS": -1.07, "r²SCAN": -0.76}}, "effect on the gap of Si₀.₅Ge₀.₅": {"bare, it has a deep level in the gap; with the passivant, it is neutral across the gap": ["HSE06", "HISS", "r²SCAN"]}, "lowest_held_charges_as_the_Fermi_level_rises_through_that_gap": {"bare": {"HSE06": ["0", "−1"], "HISS": ["0", "−1"], "TASK": ["0", "−1"], "r²SCAN": ["0", "−1"]}, "passivated": {"HSE06": ["0"], "HISS": ["0"], "r²SCAN": ["0"]}}, "charge_transition_levels_eV": {"bare": {"+1/0": {"HSE06": -0.4, "HISS": -0.32, "TASK": -0.67}, "0/−1": {"HSE06": 0.3, "HISS": 0.6, "TASK": 0.15, "r²SCAN": 0.09}}, "passivated": "No deep level was found."}, "agreement_of_the_functionals": {"spread_of_the_binding_energy_at_mid-gap": "0.25 eV, or 8% of HSE06's binding energy", "all_give_the_reaction_with_the_elements_one_sign": true, "all_give_one_effect_on_the_gap": true}, "bare_at_mid-gap_in_HSE06": [{"charge": "−1", "net_spin_moment_mu_B": 0, "atoms": [{"atom": "Ge102", "bonds_angstrom": {"Si105": 2.451, "Si94": 2.457, "Ge91": 2.526}, "bond_angles_degrees": [95.3, 95.3, 102.4], "iao_charge": -0.31, "iao_charge_in_the_clean_stack": -0.05}], "largest_move_of_a_host_atom_angstrom": {"within 5 Å": 0.46, "beyond": 0.05}, "localised_orbitals": [{"eV": -0.18, "spin": "both", "filling": 1.0, "share_on_the_near_atoms": 0.66, "largest_shares": {"Ge102": 0.39, "Si94": 0.08}}], "included_correction_for_periodic_images_eV": 0.05}], "passivated_in_HSE06": [{"charge": "0", "net_spin_moment_mu_B": 0, "atoms": [{"atom": "Ge102", "bonds_angstrom": {"H106": 1.536, "Si105": 2.397, "Si94": 2.413, "Ge91": 2.478}, "bond_angles_degrees": [105.8, 105.9, 106.2, 106.6, 115.5, 116.1], "iao_charge": -0.05, "iao_charge_in_the_clean_stack": -0.05}, {"atom": "H106", "bonds_angstrom": {"Ge102": 1.536}, "iao_charge": -0.04, "iao_charge_in_the_clean_stack": -0.04}], "distances_across_the_defect_angstrom": {"Ge102–H106": 1.54}, "largest_move_of_a_host_atom_angstrom": {"within 5 Å": 0.0, "beyond": 0.01}, "included_correction_for_periodic_images_eV": 0.0, "near_atoms_angstrom": {"H106": [0.5, -0.54, 0.24], "Ge102": [-0.5, 0.54, -0.24], "Si94": [-2.0, -0.58, -1.76], "Ge91": [0.83, 2.13, -1.6], "Si105": [-1.52, 1.83, 1.5], "O158": [1.65, 1.57, 1.95], "O212": [-1.97, -2.68, 0.53], "O209": [-0.49, 2.97, 2.05], "O155": [3.01, -0.61, 2.06], "O150": [-2.23, 1.14, 2.79], "Ge86": [-0.62, -2.04, -3.09], "O143": [-2.67, 2.58, 0.65], "Si101": [-3.19, -2.05, -0.4], "Si133": [3.14, 0.97, 2.04], "Si97": [2.79, -2.76, -0.59], "O195": [2.6, -2.86, 1.06], "Ge89": [0.86, -3.5, -1.8], "Si90": [3.6, -0.75, -1.67], "O178": [-0.49, -2.95, 2.75]}}], "hydrogen's_vibrations_in_r²SCAN": {"charge": "0", "stretches_with_only_that_bond's_atoms_moving_per_cm": [{"bond": "Ge102–H106", "length_angstrom": 1.535, "with_H": {"harmonic": 2069, "anharmonic_fundamental": 2000}, "with_D": {"harmonic": 1473, "anharmonic_fundamental": 1438}}], "harmonic_modes_of_its_H_with_all_other_atoms_held_per_cm": [580, 632, 2056], "their_zero_point_energy_eV": {"H": 0.203, "D": 0.143}}, "run_times": ["r²SCAN relaxation in our DFT code, 36 runs (211 to 213 atoms): 49 to 911 s each on 16 vCPUs (AMD EPYC, AMD EPYC 9755, Intel Xeon).", "search of the defect's forms with the learned potential PET-MAD, 4 runs (211 to 213 atoms): 143 to 270 s each on 16 vCPUs (AMD EPYC, Intel Xeon).", "r²SCAN single point with a search for lower states in our DFT code, 11 runs (211 to 213 atoms): 142 to 864 s each on 16 vCPUs (AMD EPYC, Intel Xeon).", "r²SCAN rough single points on the proposed forms in our DFT code, 10 runs (211 to 213 atoms): 57 to 303 s each on 16 vCPUs (AMD EPYC, Intel Xeon).", "HSE06 relaxation in our DFT code, 11 runs (211 to 213 atoms): 351 to 1,561 s each on 16 vCPUs (AMD EPYC, Intel Xeon).", "HSE06 single point with a search for lower states in our DFT code, 4 runs (212 to 213 atoms): 34 to 37 s each on one H100.", "HSE06 single point with a search for lower states in our DFT code, 4 runs (211 to 212 atoms): 493 to 2,098 s each on 32 vCPUs (AMD EPYC, Intel Xeon).", "HISS single point with a search for lower states in our DFT code, 4 runs (211 to 212 atoms): 46 to 56 s each on one H200.", "TASK single point with a search for lower states in our DFT code, 4 runs (211 to 212 atoms): 108 to 327 s each on 16 vCPUs (AMD EPYC, Intel Xeon).", "relaxations with a learned potential, and not DFT, 7 runs (212 to 213 atoms): 5 to 9 s each on one shared H100.", "HISS single point with a search for lower states in our DFT code (212 atoms): 48 s on one H100.", "r²SCAN displacements of hydrogen in our DFT code (212 atoms): 774 s on 16 vCPUs (Intel Xeon).", "r²SCAN relaxation in our DFT code, 2 runs (213 atoms): 10 s each on one H100."]}